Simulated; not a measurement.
{"formula": "MnSb2Te4", "space_group": "C2/m", "property": "band gap", "method": {"name": "HSE06, without phonons or spin–orbit coupling, but for the values that name the coupling", "program": "dft", "known_error": "In our tests on eight chalcogenides of divalent manganese, HSE06 missed the measured gap by 0.3 eV on average, and was about 1 eV too narrow in the one oxide."}, "notes": ["Whether the gap is direct is judged in the zone of the magnetic cell, which is twice as large as the crystal's primitive cell and folds its bands.", "That is with the moments along c, and is only an estimate, since a magnet's band edges may be other states in the two methods.", "The remaining notes are on the crystal's structure and ground state.", "r²SCAN+rVV10 can choose the wrong magnetic order, or give one to a crystal that really has none."], "caution": "The crystal's structure or ground state is in some doubt; see the notes after the results.", "values": {"band_gap_eV": 0.99, "gap_type": "indirect", "least_direct_gap_eV": 1.1, "band_gap_with_spin_orbit_eV": 0.91}, "structure": {"cell": {"a": 14.109, "b": 4.247, "c": 16.138, "beta": 115.37}, "sites": [["Mn", "2a", 0, 0, 0], ["Mn", "2d", 0, 0.5, 0.5], ["Sb", "4i", 0.1507, 0, 0.3789], ["Sb", "4i", 0.2229, 0, 0.8666], ["Te", "4i", 0.1571, 0, 0.5601], ["Te", "4i", 0.1601, 0, 0.1777], ["Te", "4i", 0.3866, 0, 0.0476], ["Te", "4i", 0.4906, 0, 0.3187]], "relaxed_in": "r²SCAN+rVV10", "starting_structure": "a guess, made by putting other elements into another crystal's structure, and relaxing or resizing it with learned potentials"}, "ground_state": {"method": "r²SCAN+rVV10", "program": "dft", "energy_above_hull_meV_per_atom": 15, "band_gap_eV": 0.73, "band_gap_with_spin_orbit_eV": 0.64, "magnetic_order": "antiferromagnetic"}, "notes_on_the_results": {"notes": ["The gap with spin–orbit coupling is HSE06's, less the 0.08 eV that the coupling takes from the gap in r²SCAN+rVV10 on this structure.", "The remaining notes are on the crystal's structure and ground state.", "Another structure of this formula, one built by analogy in space group R-3m, lies 7 meV per atom below the crystal."]}, "run_times": {"this_property": ["HSE06 single point with band energies (28 atoms, 4 k-points, bands at 11 k-points, spin-polarised): 1.9 min on 32 vCPUs (AMD EPYC).", "PBEsol+U single point (28 atoms, 4 k-points, spin-polarised): 18 s on 4 vCPUs (AMD EPYC).", "HSE06 single point (28 atoms, 4 k-points, spin-polarised): 48 s on 16 vCPUs (AMD EPYC).", "Together these used 76 vCPU-minutes."]}}